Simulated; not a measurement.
{"formula": "C9H9BrO3", "space_group": "P2_1", "property": "Bader charges", "method": {"name": "r²SCAN+rVV10, with Bader's analysis of the density", "program": "our DFT code", "known_error": "In our tests on over 100 crystals, our DFT code's and VASP's mean charges of an element differed by 0.01 e in the median, and by about 0.3 e at most, in perchlorates, where our DFT code's match a calculation with all the electrons."}, "notes": ["Sites are numbered by element in the order of the structure's list, and are given only where an element's atoms differ by 0.05 e or more.", "A Bader charge is not an oxidation state: in a salt it's usually smaller, and in an alloy it also counts how the atoms share the space.", "Our own script averages the atoms' charges, and gives any maximum of the density on a bond between two like atoms of a non-metal or metalloid to those atoms.", "The remaining notes are on the crystal's structure and ground state.", "In a crystal of molecules, the gap in r²SCAN+rVV10 was typically 35 to 45% narrower than by G₀W₀ in our tests."], "values": {"mean_charges_e": {"C": 0.28, "H": 0.13, "O": -1.22, "Br": -0.08}, "charges_of_unlike_sites_e": {"C1": -0.01, "C2": 0.02, "C3": 0.52, "C4": -0.11, "C5": 1.68, "C6": -0.03, "C7": 0.01, "C8": 0.5, "C9": 0.0, "H1": 0.04, "H2": 0.03, "H3": 0.07, "H4": 0.05, "H5": 0.08, "H6": 0.06, "H7": 0.08, "H8": 0.08, "H9": 0.67, "O1": -1.16, "O2": -1.26, "O3": -1.23}, "mean_basin_volumes_Å3": {"C": 9.5, "H": 6.0, "O": 15.9, "Br": 34.6}}, "structure": {"cell": {"a": 6.524, "b": 4.694, "c": 14.896, "beta": 101.44}, "sites": [["C", "2a", 0.0193, 0, 0.3869], ["C", "2a", 0.1996, 0.8677, 0.0728], ["C", "2a", 0.2057, 0.4233, 0.6551], ["C", "2a", 0.2405, 0.7384, 0.1579], ["C", "2a", 0.3435, 0.5124, 0.5888], ["C", "2a", 0.3448, 0.0642, 0.0532], ["C", "2a", 0.4205, 0.7928, 0.223], ["C", "2a", 0.4377, 0.4911, 0.7985], ["C", "2a", 0.4757, 0.6271, 0.8834], ["H", "2a", 0.0364, 0.23, 0.3954], ["H", "2a", 0.0667, 0.8988, 0.4537], ["H", "2a", 0.0584, 0.8206, 0.0233], ["H", "2a", 0.1211, 0.9279, 0.3416], ["H", "2a", 0.2218, 0.1926, 0.6648], ["H", "2a", 0.3165, 0.1723, -0.0125], ["H", "2a", 0.3636, 0.781, 0.8981], ["H", "2a", 0.447, 0.6784, 0.2873], ["H", "2a", 0.5014, 0.8199, 0.5533], ["O", "2a", 0.2573, 0.5668, 0.7402], ["O", "2a", 0.3615, 0.3564, 0.5249], ["O", "2a", 0.4251, 0.7671, 0.6032], ["Br", "2a", 0.0433, 0.4798, 0.1902]], "relaxed_in": "r²SCAN+rVV10", "starting_structure": "a measured one from the Crystallography Open Database"}, "ground_state": {"method": "r²SCAN+rVV10", "program": "our DFT code", "energy_above_hull_meV_per_atom": 218, "magnetic_order": "none"}, "notes_on_the_results": {"notes": ["The remaining notes are on the crystal's structure and ground state.", "Its volume ends 9% smaller than in the measured structure from which it began. The calculation leaves out thermal and zero-point expansion."]}, "run_times": {"this_property": ["Our DFT code, r²SCAN+rVV10 single point with Bader charges (44 atoms, 100 k-points): 34 s on 16 vCPUs (AMD EPYC)."]}}